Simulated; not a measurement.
{"formula": "V6IrGa", "space_group": "Amm2", "property": "Mössbauer parameters", "of": {"nucleus": "193Ir"}, "method": {"name": "r²SCAN", "program": "dft", "known_error": "These runs use's own PAW data, which differ from the ground state's."}, "notes": ["Spin–orbit coupling is left out, which can move the gradients at and beside Ir. In our tests it moved some heavy elements' by next to nothing, and Bi's in Bi₂Se₃ by over half."], "caution": "The crystal's structure or ground state is in some doubt; see the notes after the results.", "structure": {"cell": {"a": 4.228, "b": 5.954, "c": 8.491}, "sites": [["V", "2a", 0, 0, 0], ["V", "2b", 0.5, 0, 0.2584], ["V", "4d", 0, 0.2395, 0.2525], ["V", "4e", 0.5, 0.2424, 0.0122], ["Ir", "2a", 0, 0, 0.5094], ["Ga", "2b", 0.5, 0, 0.7645]], "relaxed_in": "r²SCAN", "starting_structure": "a calculated one from the Alexandria database"}, "values": {"sites": {"Ir": {"isomer_shift_mm_per_s": 2.17, "quadrupole_splitting_mm_per_s": -1.54, "Vzz_1e21_V_per_m2": -9.94, "asymmetry": 0.16, "Vzz_axis": "along b"}}}, "ground_state": {"method": "r²SCAN", "program": "dft", "energy_above_hull_meV_per_atom": 85, "magnetic_order": "none"}, "notes_on_the_results": {"notes": ["The parameters are for atoms at rest. Velocities are for the γ ray of 73 keV. The splitting has the sign of eQVzz, for the ground level's tabulated quadrupole moment Q of +751 mb (Stone, IAEA, INDC(NDS)-0833, 2021).", "By Löwdin's projections in the DFT code, Ir's d orbitals hold 7.84 electrons, and dxy + dx²−y² − (dxz + dyz)/2 − dz² is −0.02, with z along the axis of Vzz. These counts move charge from anions to cations, so they compare only between sites with like neighbours, and to about 0.03 electron. A positive imbalance makes Vzz more positive, but uneven p orbitals, which aren't counted, often outweigh it.", "The isomer shift is against Ir metal, from the density at the nucleus by a straight line that is fitted to the measured shifts of 7 sites. So few sites make the known error itself unsure, and five of them are complex ions, which we calculated in salts of our own choice.", "The remaining notes are on the crystal's structure and ground state.", "Another structure of this formula, one from OQMD in space group Pm-3, lies 72 meV per atom below the crystal."]}, "run_times": {"this_property": ["r²SCAN single point with electric field gradients (8 atoms, 3,920 k-points): 5.2 min on 4 vCPUs (Intel Xeon).", "r²SCAN single point with electric field gradients on a coarser k-mesh as a check (8 atoms, 1,728 k-points): 2.0 min on 4 vCPUs (Intel Xeon).", "r²SCAN single point (8 atoms, 900 k-points): 97 s on 4 vCPUs (Intel Xeon).", "Together these used 35 vCPU-minutes."]}}